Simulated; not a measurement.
{"formula": "Pd4Au3Al2", "space_group": "C2/m", "property": "electric field gradients and quadrupole couplings", "method": {"name": "r²SCAN", "program": "our DFT code", "known_error": "These runs use's own PAW data, which differ from the ground state's."}, "notes": ["The gradients are for atoms at rest. Vzz is the tensor's principal value of largest size. A coupling is the size of eQVzz/h, for the isotope's tabulated quadrupole moment Q (Stone, IAEA, INDC(NDS)-0833, 2021). A site's number counts its element's sites in the structure's order.", "Spin–orbit coupling is left out, which can move the gradients at and beside Au. In our tests it moved some heavy elements' by next to nothing, and Bi's in Bi₂Se₃ by over half."], "caution": "Some of these results are doubtful; see the notes after them.", "structure": {"cell": {"a": 8.687, "b": 3.819, "c": 8.659, "beta": 102.21}, "sites": [["Pd", "4i", 0.0162, 0, 0.3162], ["Pd", "4i", 0.3202, 0, 0.1175], ["Au", "2a", 0, 0, 0], ["Au", "4i", 0.3404, 0, 0.4433], ["Al", "4i", 0.3264, 0, 0.7808]], "relaxed_in": "r²SCAN", "starting_structure": "a calculated one from the Alexandria database"}, "values": {"sites": {"Pd1": {"Vzz_1e21_V_per_m2": -4.32, "asymmetry": 0.53, "isotope": "105Pd", "quadrupole_coupling_size_MHz": 69.0, "highest_NQR_line_MHz": 19.7}, "Pd2": {"Vzz_1e21_V_per_m2": 4.77, "asymmetry": 0.87, "isotope": "105Pd", "quadrupole_coupling_size_MHz": 76.1, "highest_NQR_line_MHz": 20.6}, "Au1": {"Vzz_1e21_V_per_m2": 16.2, "asymmetry": 0.28, "Vzz_axis": "along b", "isotope": "197Au", "quadrupole_coupling_size_MHz": 214, "highest_NQR_line_MHz": 109}, "Au2": {"Vzz_1e21_V_per_m2": -6.28, "asymmetry": 0.98, "isotope": "197Au", "quadrupole_coupling_size_MHz": 83.1, "highest_NQR_line_MHz": 47.7}, "Al": {"Vzz_1e21_V_per_m2": 2.39, "asymmetry": 0.24, "isotope": "27Al", "quadrupole_coupling_size_MHz": 8.49, "highest_NQR_line_MHz": 2.52}}}, "ground_state": {"method": "r²SCAN", "program": "our DFT code", "energy_above_hull_meV_per_atom": 86, "magnetic_order": "none"}, "notes_on_the_results": {"notes": ["By Löwdin's projections in our DFT code, Au1's d orbitals hold 9.67 electrons, and dxy + dx²−y² − (dxz + dyz)/2 − dz² is −0.01, with z along the axis of Vzz; Au2's d orbitals hold 9.69 electrons, and dxy + dx²−y² − (dxz + dyz)/2 − dz² is +0.01, with z along the axis of Vzz. These counts move charge from anions to cations, so they compare only between sites with like neighbours, and to about 0.03 electron. A positive imbalance makes Vzz more positive, but uneven p orbitals, which aren't counted, often outweigh it.", "The gradient at Pd1 and Pd2 is what is left of large parts that cancel. In our repeats of gradients over 0.3 × 10²¹ V/m² that passed our other checks, our DFT code's and VASP's sizes differed by over a quarter at 3 of 36 sites of Pd.", "The gradient at Au1 and Au2 is less sure than the known error says. Those of linear gold(I) were 11 to 38% too small, and those of square-planar gold(III) up to 1.9 mm/s off, most of all where the measured one is near zero.", "At Pd1, Pd2 and Al, a coarser mesh of k-points may change the gradient by up to a quarter, or by 0.04 × 10²¹ V/m² where it is small.", "Where the asymmetry is near 1, Vzz's sign and axis say little."]}, "run_times": {"this_property": ["Our DFT code, r²SCAN single point with electric field gradients (9 atoms, 2,880 k-points): 36 s on 16 vCPUs (Intel Xeon).", "Our DFT code, r²SCAN single point with electric field gradients on a coarser k-mesh as a check (9 atoms, 1,296 k-points): 88 s on 4 vCPUs (Intel Xeon).", "Our DFT code, r²SCAN single point (9 atoms, 675 k-points): 16 s on 16 vCPUs (AMD EPYC).", "Together these used 20 vCPU-minutes."]}}